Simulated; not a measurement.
{"formula": "BiGaO4", "space_group": "Cmmm", "property": "orbital make-up of the electronic states", "method": {"name": "r²SCAN, with Löwdin's projections of the states", "program": "our DFT code", "known_error": "In our tests on 61 crystals, our DFT code and VASP agreed within 0.05 eV on a centre and 1 point on a share nine times in ten, but another choice of orbitals often changes a share by 10 to 60% of itself, and typically moves a centre by 0.1 eV, or by 0.3 for an early metal's d and 0.7 for a metal's p."}, "notes": ["Our DFT code projects the states on free atoms' orbitals, made orthogonal by Löwdin's method, and our own script averages over energy, so counts and shares are approximate.", "A shell's centre is the mean energy of the middle 80% of its filled states, over all its element's atoms, and its marks are the means around their 10% and 90% points. Its count includes its share of the bonds, so a formally empty shell has one too.", "What a shell has below the lowest energy that is counted, as in the 2s bands of N, O and F, is left out, so its count can be short.", "Energies are from the Fermi level, and states are counted down to −12 eV, or −17 for Bi 6s and Ga 4s. A shell may have gaps between its marks, so its centre is a mean and needn't be a level. Weight in a distant band can pull a mark far out, and the centre too.", "Densities of states are of both spins, and are converged to about 5%, except beside narrow peaks and in dips. Those at the Fermi level are averaged over about 0.1 eV, so beside a steep edge they take in its tail.", "The rest of the states lies in shells that aren't named, such as most elements' outer s, or in no orbital, as between the atoms.", "These states are calculated without spin–orbit coupling, which would split Bi 6p."], "caution": "The crystal's structure or ground state is in some doubt; see the notes after the results.", "values": {"filled_shells": {"Bi 6s": {"electrons_per_atom": 1.0, "centre_eV": -9.22, "lower_mark_eV": -10.3, "upper_mark_eV": -6.7}, "Bi 6p": {"electrons_per_atom": 1.1, "centre_eV": -4.33, "lower_mark_eV": -5.9, "upper_mark_eV": -2.4}, "Ga 4s": {"electrons_per_atom": 0.5, "centre_eV": -5.83, "lower_mark_eV": -7.9, "upper_mark_eV": -3.6}, "Ga 4p": {"electrons_per_atom": 0.7, "centre_eV": -3.61, "lower_mark_eV": -5.6, "upper_mark_eV": -2.0}, "O 2p": {"electrons_per_atom": 4.9, "centre_eV": -2.44, "lower_mark_eV": -5.8, "upper_mark_eV": -0.7}}, "states_at_the_fermi_level_per_eV_per_atom": 0.008, "mean_states_per_eV_per_atom_in_ranges_from_the_fermi_level": {"−1.5 to 0 eV": 0.85, "−0.3 to 0 eV": null, "0 to 0.3 eV": 0.002, "0 to 1.5 eV": 0.012}, "shares_at_the_fermi_level_percent": {"O 2p": 96, "Bi 6s": 1, "Ga 4s": 1, "the rest": 2}, "states_at_the_fermi_level_per_eV_per_atom_of_its_element": {"Bi 6s": 0.001, "Bi 6p": 0.0, "Ga 4s": 0.0, "Ga 4p": 0.0, "O 2p": 0.012}}, "structure": {"cell": {"a": 6.554, "b": 6.686, "c": 3.218}, "sites": [["Bi", "2a", 0, 0, 0], ["Ga", "2c", 0.5, 0, 0.5], ["O", "4g", 0.3156, 0, 0], ["O", "4j", 0, 0.2053, 0.5]], "relaxed_in": "r²SCAN", "starting_structure": "a calculated one from the Alexandria database"}, "ground_state": {"method": "r²SCAN", "program": "our DFT code", "energy_above_hull_meV_per_atom": 80, "magnetic_order": "none"}, "notes_on_the_results": {"notes": ["No value is given for the mean density of states from −0.3 to 0 eV, since the k-mesh may be too coarse for it.", "Within 1.5 eV of the Fermi level the density of states, per eV and atom and averaged over about 0.1 eV, is highest (1.36) at −1.05 eV. It stays above half of that from −1.98 to −0.48 eV, which reaches beyond those 1.5 eV. Within 1.5 eV of the Fermi level it is lowest (0.002) at +0.10 eV.", "The remaining notes are on the crystal's structure and ground state.", "The ground state's bands, in r²SCAN, touch or overlap only slightly, and that functional can close a real gap."]}, "run_times": {"this_property": ["Our DFT code, r²SCAN single point with density of states (6 atoms, 324 k-points, 3,920-point k-mesh for the density of states): 9 s on 16 vCPUs (AMD EPYC)."]}}